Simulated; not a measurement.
{"formula": "Sr6CaZr(BO3)6", "space_group": "R-3", "property": "electronic permittivity and Born charges", "method": {"name": "HSE06 perturbation theory, with the ions held, on the structure from r²SCAN", "program": "dft", "known_error": "In our tests of HSE06 on 19 crystals without moments, the electronic permittivity was typically 2% from the measured one, and at worst 35% too low."}, "notes": ["The indices and the reflectance, at normal incidence, hold well below the gap and above the vibrations, and the polarisability is by Clausius and Mossotti's relation. A single permittivity is a mean over directions, and the single index and the reflectance follow from the mean electronic permittivity. The principal indices are listed lowest first, and the birefringence is their spread.", "Tensors have x along a and y in the plane of a and b, and a Born tensor is that of the atom at its site's listed position, with a row for each direction of the field. An element's sites are numbered in the structure's order.", "The structure's stability wasn't tested in HSE06.", "The remaining notes are on the crystal's structure and ground state.", "The gap in r²SCAN is typically 20 to 30% too narrow, by our tests."], "structure": {"cell": {"a": 12.298, "c": 9.349}, "sites": [["Sr", "18f", 0.0365, 0.4664, 0.3133], ["Ca", "3a", 0, 0, 0], ["Zr", "3b", 0, 0, 0.5], ["B", "18f", 0.0598, 0.1968, 0.2371], ["O", "18f", 0.006, 0.264, 0.1906], ["O", "18f", 0.0353, 0.8673, 0.1531], ["O", "18f", 0.0449, 0.1601, 0.3819]], "relaxed_in": "r²SCAN", "starting_structure": "a calculated one from the Materials Cloud three-dimensional crystals database, as copied in the data set Massive Atomic Diversity"}, "values": {"electronic_permittivity": 2.95, "refractive_index": 1.72, "principal_refractive_indices": [1.709, 1.709, 1.733], "birefringence": 0.025, "reflectance_below_the_gap": 0.07, "electronic_polarisability_Å3_per_formula_unit": 38.4, "electronic_permittivity_tensor": [[2.92, 0, 0], [0, 2.92, 0], [0, 0, 3.0]], "born_charges_e": [{"site": "Sr", "mean": 2.5, "tensor": [[2.54, 0.22, 0.08], [0.16, 2.54, 0.03], [0.14, -0.07, 2.41]]}, {"site": "Ca", "mean": 2.39, "tensor": [[2.22, -0.1, 0], [0.1, 2.22, 0], [0, 0, 2.72]]}, {"site": "Zr", "mean": 5.04, "tensor": [[5.03, 0.01, 0], [-0.01, 5.03, 0], [0, 0, 5.06]]}, {"site": "B", "mean": 2.12, "tensor": [[2.28, -0.8, -0.13], [-0.79, 1.38, -0.84], [-0.2, -0.56, 2.69]]}, {"site": "O1", "mean": -1.9, "tensor": [[-2.16, 0.42, -0.26], [0.55, -1.84, 0.32], [-0.31, 0.27, -1.71]]}, {"site": "O2", "mean": -1.85, "tensor": [[-1.84, -0.15, -0.09], [-0.26, -1.75, -0.3], [-0.22, -0.27, -1.97]]}, {"site": "O3", "mean": -2.09, "tensor": [[-1.51, 0.26, -0.18], [0.25, -2.07, 0.92], [-0.23, 1.02, -2.71]]}]}, "ground_state": {"method": "r²SCAN", "program": "dft", "energy_above_hull_meV_per_atom": 0, "magnetic_order": "none"}, "run_times": {"this_property": ["HSE06 single point (32 atoms, 2×2×2 k-mesh): 13 s on 16 vCPUs (AMD EPYC).", "HSE06 DFPT permittivity and Born charges with their ground state (32 atoms, 2×2×2 k-mesh): 5.7 min on 16 vCPUs (AMD EPYC).", "Together these used 95 vCPU-minutes."]}}